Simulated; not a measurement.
{"formula": "CdSbS2Br", "space_group": "C2/m", "property": "effective masses", "method": {"name": "r²SCAN without spin–orbit coupling or phonons, as the bare bands' conductivity masses, averaged over each edge's carriers at 300 K", "program": "The DFT code and BoltzTraP2 26.3.1", "known_error": "In our tests against HSE06 with spin–orbit coupling, r²SCAN's mean masses were 8% off for the electrons of 12 semiconductors and 13% off for the holes of nine, which were mostly too light."}, "notes": ["The layers lie in the bc plane.", "By the lengths of its bonds it only just counts as layered, so the mass within its layers needn't be that of separate sheets.", "A carrier's mass is the harmonic mean over directions.", "The distance to the next band is the least at one k-point, among the states within 0.1 eV of the edge.", "Spin–orbit coupling on its heavy atoms can change the masses markedly.", "Coordinates of k are in the reciprocal axes of the conventional cell.", "The remaining notes are on the crystal's structure and ground state.", "The gap in r²SCAN is typically 20 to 30% too narrow, by our tests."], "caution": "Some of these results are doubtful; see the notes after them.", "structure": {"cell": {"a": 13.068, "b": 3.941, "c": 9.822, "beta": 91.62}, "sites": [["Cd", "2a", 0, 0, 0], ["Cd", "2c", 0, 0, 0.5], ["Sb", "4i", 0.2886, 0, 0.1847], ["S", "4i", 0.0839, 0, 0.7609], ["S", "4i", 0.3548, 0, 0.9505], ["Br", "4i", 0.3662, 0, 0.5741]], "relaxed_in": "r²SCAN", "starting_structure": "a measured one from the Crystallography Open Database"}, "values": {"electron_mass_mₑ": 0.45, "electron_masses_by_direction_mₑ": {"along b": 0.19, "at 5° from the normal to the ab plane": 1.0, "at 5° from a": 4.0}, "electron_mass_within_layers_mₑ": 0.31, "electron_density_of_states_mass_mₑ": 1.2, "effective_density_of_conduction_states_at_300_K_per_cm3": 3.5e+19, "conduction_bottom_at": "near k = (0.67, 0, −0.01)", "distance_to_the_next_conduction_band_eV": 0.34, "hole_mass_mₑ": 1.4, "hole_masses_by_direction_mₑ": {"along b": 0.8, "at 2° from the normal to the bc plane": 1.4, "at 2° from c": 7.3}, "hole_mass_within_layers_mₑ": 1.4, "hole_density_of_states_mass_mₑ": 2.5, "effective_density_of_valence_states_at_300_K_per_cm3": 9.8e+19, "valence_top_at": "near k = (0.96, 0, 0.12)", "distance_to_the_next_valence_band_eV": 0.22}, "ground_state": {"method": "r²SCAN", "program": "dft", "energy_above_hull_meV_per_atom": 0, "magnetic_order": "none"}, "notes_on_the_results": {"notes": ["HSE06 puts the valence top at zone-boundary point k = (1, 0, −0.5), so the holes' masses may differ from these."]}, "run_times": {"this_property": ["r²SCAN single point with band energies, 2 runs (10 atoms, 40 k-points): 7 s (bands at 1 k-point) and 18 s (bands at 69 k-points) on 4 vCPUs (AMD EPYC).", "r²SCAN single point with band energies, 4 runs (10 atoms, 40 k-points): from 11 s (bands at 266 k-points) to 14 s (bands at 320 k-points) on 16 vCPUs (AMD EPYC), summing to 50 s.", "BoltzTraP2, band interpolation and Boltzmann transport (10 atoms, 5 bands, 565 irreducible k-points): 7 s on 4 vCPUs (AMD EPYC).", "Together these used 15 vCPU-minutes."]}}